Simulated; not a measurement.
{"formula": "La3AsPO", "space_group": "P2_1/m", "property": "band gap", "method": {"name": "HSE06, without phonons or spin–orbit coupling", "program": "dft", "known_error": "In our tests HSE06 closed several narrow gaps, of up to 0.3 eV, and an optical one of 0.75 eV. A zero can also be false where the real crystal has a lower symmetry."}, "notes": ["The calculation keeps the crystal's symmetry, so it could miss a gap that needs orbitals or charges to order, or atoms to pair."], "caution": "Some of these results are doubtful; see the notes after them.", "values": {"band_gap_eV": 0.0}, "structure": {"cell": {"a": 8.72, "b": 4.177, "c": 9.095, "beta": 100.53}, "sites": [["La", "2e", 0.0856, 0.25, 0.3307], ["La", "2e", 0.3207, 0.25, 0.9869], ["La", "2e", 0.6058, 0.25, 0.3538], ["As", "2e", 0.666, 0.25, 0.7151], ["P", "2e", 0.1546, 0.25, 0.6583], ["O", "2e", 0.5886, 0.25, 0.0894]], "relaxed_in": "r²SCAN+rVV10", "starting_structure": "a calculated one from the Alexandria database"}, "ground_state": {"method": "r²SCAN+rVV10", "program": "dft", "energy_above_hull_meV_per_atom": 33, "band_gap_eV": 0.0, "magnetic_order": "ferromagnetic", "kind_of_order_is_decided_in_this_method": false}, "notes_on_the_results": {"notes": ["HSE06 loses the moments that r²SCAN+rVV10 has, so its result is for a state without any.", "The remaining notes are on the crystal's structure and ground state.", "The magnetic order is undecided, since no order with opposed spins was tried. DFT often gives a metal weak moments that the real one lacks, so this one's may not be real."]}, "run_times": {"this_property": ["HSE06 single point with band energies (12 atoms, 48 k-points, bands at 7 k-points, spin-polarised): 77 s on 16 vCPUs (AMD EPYC)."]}}